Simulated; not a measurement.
{"formula": "MgBeSn2P4", "space_group": "I-4", "property": "electric field gradients and quadrupole couplings", "method": {"name": "r²SCAN", "program": "dft", "known_error": "In our tests on 74 crystals, 83 quadrupole couplings of various elements lay typically 10% from the measured ones, and within 25% four times in five, though small ones can be far off."}, "notes": ["The gradients are for atoms at rest. Vzz is the tensor's principal value of largest size. A coupling is the size of eQVzz/h, for the isotope's tabulated quadrupole moment Q (Stone, IAEA, INDC(NDS)-0833, 2021). A site's number counts its element's sites in the structure's order.", "Spin–orbit coupling is left out, which can move the gradients at and beside Sn. In our tests it moved some heavy elements' by next to nothing, and Bi's in Bi₂Se₃ by over half.", "The remaining notes are on the crystal's structure and ground state.", "The gap in r²SCAN is typically 20 to 30% too narrow, by our tests."], "structure": {"cell": {"a": 5.613, "c": 11.34}, "sites": [["Mg", "2a", 0, 0, 0], ["Be", "2c", 0, 0.5, 0.25], ["Sn", "2b", 0, 0, 0.5], ["Sn", "2d", 0, 0.5, 0.75], ["P", "8g", 0.2251, 0.2739, 0.1346]], "relaxed_in": "r²SCAN", "starting_structure": "a calculated one from the Open Quantum Materials Database"}, "values": {"sites": {"Mg": {"Vzz_1e21_V_per_m2": -0.43, "asymmetry": 0.0, "Vzz_axis": "along c", "isotope": "25Mg", "quadrupole_coupling_size_MHz": 2.05, "highest_NQR_line_MHz": 0.614}, "Be": {"Vzz_1e21_V_per_m2": 0.013, "asymmetry": 0.0, "isotope": "9Be", "quadrupole_coupling_size_MHz": 0.017, "highest_NQR_line_MHz": 0.009}, "Sn1": {"Vzz_1e21_V_per_m2": -3.13, "asymmetry": 0.0}, "Sn2": {"Vzz_1e21_V_per_m2": 4.24, "asymmetry": 0.0}, "P": {"Vzz_1e21_V_per_m2": -9.08, "asymmetry": 0.61}}}, "ground_state": {"method": "r²SCAN", "program": "dft", "energy_above_hull_meV_per_atom": 30, "magnetic_order": "none"}, "run_times": {"this_property": ["r²SCAN single point with electric field gradients (8 atoms, 200 k-points): 6 s on 4 vCPUs (AMD EPYC)."]}}